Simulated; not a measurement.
{"formula": "SiO2", "space_group": "C2/c", "property": "band gap", "method": {"name": "HSE06, without phonons or spin–orbit coupling, but for the values that name the coupling", "program": "dft"}, "notes": ["Coordinates of k are in the reciprocal axes of the conventional cell.", "The remaining notes are on the crystal's structure and ground state.", "The measured crystal that matches it was made under high pressure, and may be only metastable at normal pressure.", "A real form can lie above another if it is made at high pressure or temperature. DFT can also misrank two forms, as r²SCAN puts rutile above anatase, and hcp Co above bcc."], "caution": "The crystal's structure or ground state is in some doubt; see the notes after the results.", "values": {"band_gap_eV": 7.71, "gap_type": "indirect", "valence_top_at": "zone-boundary point k = (0, 1, 0)", "conduction_bottom_at": "Γ", "least_direct_gap_eV": 7.9, "least_direct_gap_at": "Γ", "band_gap_with_spin_orbit_eV": 7.71}, "measured": ["Measured on SiO2 (hexagonal, P3121): band gap 8.9 eV (direct).", "Measured on SiO2 (phase not stated): band gap 9.0 eV (indirect).", "Measured on SiO2 (P42/mnm): optical gap 8.75 eV (single crystal, 290 K, optical absorption threshold)."], "structure": {"cell": {"a": 7.148, "b": 12.396, "c": 7.134, "beta": 119.56}, "sites": [["Si", "8f", 0.1822, 0.1415, 0.0725], ["Si", "8f", 0.216, 0.4081, 0.4588], ["O", "4c", 0.25, 0.25, 0], ["O", "4e", 0, 0.3659, 0.25], ["O", "8f", 0.0759, 0.1261, 0.5606], ["O", "8f", 0.209, 0.4617, 0.977], ["O", "8f", 0.2343, 0.3536, 0.6721]], "relaxed_in": "r²SCAN", "starting_structure": "a measured one from the Crystallography Open Database"}, "ground_state": {"method": "r²SCAN", "program": "dft", "energy_above_hull_meV_per_atom": 14, "band_gap_eV": 6.53, "magnetic_order": "none"}, "notes_on_the_results": {"notes": ["Spin–orbit coupling doesn't change the gap in r²SCAN on this structure, and so is taken not to change HSE06's.", "The remaining notes are on the crystal's structure and ground state.", "The crystal lies 14 meV per atom above another structure of this formula, a measured one (COD 9005017) in space group P3_221."], "on_the_method": {"known_error": "In our tests on 19 crystals other than halides to which it gave over 6 eV, HSE06 missed the measured gap, mostly an edge of absorption, by 0.65 eV on average, and was usually too narrow."}}, "run_times": {"this_property": ["HSE06 single point with band energies (24 atoms, 3×3×3 k-mesh, bands at 1 k-point): 18 s on 16 vCPUs (Intel Xeon).", "r²SCAN+SOC single point with band energies (24 atoms, 40 k-points, with a search for the band edges over many further k-points): 26 s on 16 vCPUs (AMD EPYC).", "Together these used 12 vCPU-minutes.", "Of these, the runs added for a study of the band edges with spin–orbit coupling (methods run: r²SCAN+SOC) used 6.9 vCPU-minutes.", "A calculation may also rest on runs that weren't added for it."]}}